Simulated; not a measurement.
{"material": "Cmcm NiB(010) on Cmcm ZrGe₂(010)", "family": "joints between two conductors", "design": {"substrate": "ZrGe2", "film": "NiB", "fit": 1}, "method": "One abrupt interface between two stoichiometric slabs in vacuum, at 0 K, with the film strained to the substrate. Indices are on the axes of each space group's standard setting. Each crystal was relaxed beforehand in r²SCAN+rVV10 in VASP. The learned potential PET-MAD ranked its faces and endings, and with D3 chose the arrangement, and but for magnetic metals and some other magnets set the film's thinning and inner displacements and each slab's far face, which DFT holds as they are. r²SCAN+rVV10 in our DFT code (PAW, 480 eV, dipole correction) relaxed up to 6 Å on each side of the interface, and the same atoms of each slab alone, for up to three pairs of endings. The values are those of the pair with the highest work of separation less the cost of its two cuts, which is the potential's less what the bare slabs gain in DFT.", "check_against_measurements": {"summary": "The works were compared with published values for 30 pairs. The 6 pairs of solid elements, whose values rest on estimated surface energies, were 0.27 J/m² off (root mean square), but the 24 of a metal on a carbide, nitride or boride, mostly measured as liquid drops and then raised by 28% (the median by which the solid metals' calculated surface energies exceed their liquids' measured surface tensions), were 1.3 J/m² too high on average, and their differences hardly beat predicting none (1.15 against 1.26 J/m²). The work functions of 41 faces, nearly all of elements, were 0.31 eV off, and 0.11 eV too low on average. Works between other compounds, and the distance, are unchecked. About a fifth of the library was added after this comparison: most of its magnets, ordered alloys and semimetals, every crystal of over 24 atoms, and those with Pr, Nd or a noble gas.", "properties": {"work of separation": {"bar": "missed, with an error in a change of 1.18 J/m², against a bar of 0.45 and 1.44 for predicting no change", "least_change_taken_as_resolved": "1.45 J/m²"}, "contact potential": {"bar": "missed, with an error in a change of 0.41 eV, against a bar of 0.30 and 0.82 for predicting no change", "least_change_taken_as_resolved": "0.45 eV"}}}, "warnings": ["Nothing tests how far the two crystals would react in time, or whether this interface could be grown. Other faces, endings or oxygen contents can give very different values."], "substrate": {"formula": "ZrGe2", "space_group": "Cmcm", "lattice_lengths_A": [3.81, 15.131, 3.762], "face": "(010)", "cells_in_the_ending": 1, "outer_planes_before_relaxing": "Zr, Ge at 0.7 Å, Ge at 2.5 Å", "on_the_relaxed_bare_face": "each element's outermost atom lies at a depth of 0.0 Å for Ge and 0.1 Å for Zr", "bare_work_function_eV": 3.7}, "film": {"formula": "NiB", "space_group": "Cmcm", "lattice_lengths_A": [2.908, 7.304, 2.959], "face": "(010)", "cells_in_the_ending": 1, "outer_planes_before_relaxing": "Ni, B at 0.6 Å, B at 1.6 Å, Ni at 2.1 Å", "on_the_relaxed_bare_face": "each element's outermost atom lies at a depth of 0.0 Å for Ni and 0.4 Å for B", "note": "The lattice lengths are the unstrained crystal's, and the bare levels the strained film's.", "bare_work_function_eV": 5.13}, "fit": "8 cells of NiB(010) on 5 of ZrGe₂(010), with [101] along [10-2], in 71.7 Å² and 156 atoms; the film is strained by +2.6% and +1.5% in the plane and −1.3% along its normal", "values": {"work_of_separation_J_per_m2": 2.72, "shortest_distance_across_A": 2.51, "contact_potential_eV": 1.43}, "standard_errors": {"work_of_separation_J_per_m2": 0.13, "contact_potential_eV": 0.3, "shortest_distance_across_A": 0.14}, "definitions": {"work_of_separation_J_per_m2": "The energy to part the interface into two relaxed slabs, with the film still strained.", "shortest_distance_across_A": "The shortest distance between an atom of the substrate and one of the film.", "contact_potential_eV": "The film's work function less the substrate's, on the bare faces that join.", "standard_errors": "Rough allowances for tied endings, a field in a slab, charge in r²SCAN's bands or a semimetal's gap on the k-mesh. They aren't statistical, and leave out the method's own error."}, "search": ["the learned potential PET-MAD, with D3's dispersion, relaxed 30 placings of 3 pairs of endings, and has a work of separation of 2.73 J/m² for this one", "ZrGe₂ ends, before relaxing and in one cell of its face, in Zr, Ge at 0.7 Å, Ge at 2.5 Å", "NiB ends, before relaxing and in one cell of its face, in Ni, B at 0.6 Å, B at 1.6 Å, Ni at 2.1 Å"], "other_endings": ["in the same DFT with ZrGe₂ ending in Ge, Zr at 0.7 Å, Ge₂ at 2.9 Å, which ranks 0.18 J/m² behind: contact potential +0.83 eV and work of separation 2.47 J/m², with a bare work function of 4.30 eV for ZrGe₂ and B–Ge nearest across (its joined cell's furthest atom, of Ge, moved 0.28 Å)", "in the same DFT with ZrGe₂ ending in Ge₂, Zr at 2.2 Å, Ge at 2.9 Å, which ranks 0.35 J/m² behind: contact potential −0.21 eV and work of separation 2.36 J/m², with a bare work function of 5.35 eV for ZrGe₂ and B–Ge nearest across (its joined cell's furthest atom, of Ge, moved 0.29 Å)", "another pair of endings ties with the first, in this ranking or in the potential's alone, so its values could have come first"], "bonding": "shortest distance across 2.51 Å (Ni–Ge, the film's atom first); contacts within 1.17 times their covalent radii and 0.7 Å of both atoms' shortest: Ni–Ge 8.4 per nm² at 2.51–2.72 Å, Ni–Zr 16.7 per nm² at 2.52–3.22 Å, B–Zr 5.6 per nm² at 2.58–3.02 Å", "structure": {"cell_A": [[-7.525, 3.81, 0.0], [-3.762, -7.62, 0.0], [0.0, 0.0, 38.4]], "symbols": "Ge Ge Zr Ge Ge Zr Ge Ge Zr Ge Ge Zr Ge Ge Zr Ge Ge Zr Ge Ge Zr Ge Ge Zr Ge Ge Zr Ge Ge Zr Ge Ge Zr Ge Ge Zr Ge Ge Zr Ge Ge Zr Ge Ge Zr Ge Ge Zr Ge Ge Zr Ge Ge Zr Ge Ge Zr Ge Ge Zr Ni B B Ni Ni B B Ni Ni B B Ni Ni B B Ni Ni B B Ni Ni B B Ni Ni B B Ni Ni B B Ni Ni B B Ni Ni B B Ni Ni B B Ni Ni B B Ni Ni B B Ni Ni B B Ni Ni B B Ni Ni B B Ni Ni B B Ni Ni B B Ni Ni B B Ni Ni B B Ni Ni B B Ni Ni B B Ni Ni B B Ni Ni B B Ni", "substrate_atoms": 60, "positions_from_the_learned_potential_A": [[-6.59, -1.91, 7.2], [-4.7, -3.81, 7.22], [-4.71, -1.91, 9.51], [-6.59, -3.82, 10.0], [-4.7, -3.81, 11.85], [-6.58, -1.9, 12.57], [-6.58, -0.0, 14.75], [-4.7, -1.9, 14.76], [-4.7, -3.8, 16.92], [-6.61, -1.94, 17.86], [-4.72, -1.93, 20.16], [-6.48, -0.04, 19.89], [-6.59, 1.9, 7.2], [-4.7, 0.0, 7.22], [-4.71, 1.9, 9.51], [-6.59, -0.01, 10.0], [-4.7, 0.0, 11.85], [-6.58, 1.9, 12.57], [-10.35, -3.81, 14.75], [-4.7, 1.9, 14.76], [-4.72, -0.03, 16.93], [-6.62, 1.91, 17.68], [-4.7, 1.9, 19.42], [-10.37, -3.77, 19.97], [-2.82, -1.91, 7.2], [-8.46, 0.0, 7.22], [-8.47, 1.9, 9.51], [-2.82, -3.82, 10.0], [-8.47, 0.0, 11.85], [-2.82, -1.9, 12.57], [-2.82, -0.0, 14.75], [-0.94, -1.9, 14.76], [-8.47, 0.01, 16.9], [-2.84, -1.88, 17.82], [-8.42, 1.89, 19.68], [-2.79, 0.01, 20.0], [-6.59, -5.72, 7.2], [-0.94, 0.0, 7.22], [-4.71, -5.72, 9.51], [-2.82, -0.01, 10.0], [-0.94, 0.0, 11.85], [-6.58, -5.72, 12.57], [-6.58, -3.81, 14.75], [-4.7, -5.72, 14.76], [-0.94, 0.01, 16.93], [-6.59, -5.72, 17.63], [-4.73, -5.67, 19.42], [-6.66, -3.84, 20.0], [-2.82, -5.72, 7.2], [-8.46, -3.81, 7.22], [-8.47, -1.91, 9.51], [-10.35, -3.82, 10.0], [-8.47, -3.81, 11.85], [-10.35, -1.9, 12.57], [-2.82, -3.81, 14.75], [-8.47, -1.9, 14.76], [-8.47, -3.81, 16.91], [-10.25, -1.9, 17.79], [-8.49, -1.82, 20.37], [-2.88, -3.76, 19.91], [-2.88, -2.98, 31.2], [-4.76, -2.03, 30.81], [-4.29, -3.46, 29.81], [-6.18, -2.51, 29.21], [-4.29, -3.46, 27.74], [-6.17, -2.51, 27.18], [-5.7, -3.94, 26.2], [-4.76, -2.03, 25.64], [-2.92, -3.0, 24.19], [-4.75, -2.02, 23.51], [-4.29, -3.48, 22.51], [-6.29, -2.29, 22.13], [-6.64, -1.07, 31.2], [-8.52, -0.12, 30.81], [-8.05, -1.55, 29.81], [-2.41, -4.41, 29.21], [-8.06, -1.55, 27.74], [-2.41, -4.41, 27.18], [-9.47, -2.04, 26.22], [-8.53, -0.12, 25.69], [-6.6, -1.05, 24.2], [-8.54, -0.12, 23.7], [-8.06, -1.54, 22.8], [-2.36, -4.55, 22.27], [-7.58, 1.78, 31.2], [-1.94, -1.08, 30.81], [-1.47, -2.5, 29.81], [-3.35, -1.55, 29.21], [-1.47, -2.51, 27.74], [-3.35, -1.55, 27.18], [-2.9, -2.99, 26.21], [-1.96, -1.06, 25.66], [-7.58, 1.83, 24.2], [-1.99, -1.07, 23.64], [-1.5, -2.55, 22.72], [-3.23, -1.67, 22.13], [-4.76, -6.79, 31.2], [-6.64, -5.84, 30.81], [-2.41, 0.35, 29.81], [-4.29, 1.3, 29.21], [-2.41, 0.35, 27.74], [-4.29, 1.3, 27.18], [-3.82, -0.12, 26.19], [-6.64, -5.84, 25.62], [-4.8, -6.79, 24.13], [-6.62, -5.83, 23.49], [-2.48, 0.33, 22.5], [-4.31, 1.47, 21.97], [-3.82, -0.12, 31.2], [-5.7, 0.83, 30.81], [-5.23, -0.6, 29.81], [-7.12, 0.35, 29.21], [-5.23, -0.6, 27.74], [-7.11, 0.35, 27.18], [-6.63, -1.07, 26.22], [-5.68, 0.84, 25.63], [-3.84, -0.1, 24.11], [-5.65, 0.88, 23.52], [-5.2, -0.54, 22.5], [-7.18, 0.44, 22.26], [-8.52, -4.88, 31.2], [-10.41, -3.93, 30.81], [-6.17, 2.26, 29.81], [-0.53, -0.6, 29.21], [-6.18, 2.26, 27.74], [-0.53, -0.6, 27.18], [-7.58, 1.78, 26.22], [-10.41, -3.94, 25.65], [-8.5, -4.9, 24.14], [-10.42, -3.96, 23.55], [-6.2, 2.3, 22.53], [-0.66, -0.69, 22.1], [-9.46, -2.03, 31.2], [-3.82, -4.89, 30.81], [-3.35, -6.31, 29.81], [-5.23, -5.36, 29.21], [-3.35, -6.32, 27.74], [-5.23, -5.36, 27.18], [-4.77, -6.79, 26.19], [-3.84, -4.91, 25.64], [-9.49, -2.09, 24.22], [-3.87, -4.94, 23.55], [-3.35, -6.41, 22.58], [-5.14, -5.45, 21.95], [-5.7, -3.93, 31.2], [-7.58, -2.98, 30.81], [-7.11, -4.41, 29.81], [-9.0, -3.46, 29.21], [-7.12, -4.41, 27.74], [-8.99, -3.46, 27.18], [-8.52, -4.89, 26.19], [-7.56, -3.0, 25.67], [-5.66, -3.94, 24.12], [-7.5, -3.0, 23.66], [-6.99, -4.35, 22.52], [-8.86, -3.43, 22.18]], "relaxed_positions_A": [[-6.59, -1.91, 7.2], [-4.7, -3.81, 7.22], [-4.71, -1.91, 9.51], [-6.59, -3.82, 10.0], [-4.7, -3.81, 11.85], [-6.58, -1.9, 12.57], [-6.58, 0.0, 14.75], [-4.7, -1.9, 14.76], [-4.71, -3.8, 16.92], [-6.59, -1.91, 17.85], [-4.73, -1.91, 20.13], [-6.51, -0.0, 19.94], [-6.59, 1.9, 7.2], [-4.7, 0.0, 7.22], [-4.71, 1.9, 9.51], [-6.59, -0.01, 10.0], [-4.7, 0.0, 11.85], [-6.58, 1.9, 12.57], [-10.35, -3.81, 14.75], [-4.7, 1.9, 14.76], [-4.71, -0.0, 16.91], [-6.58, 1.93, 17.58], [-4.71, 1.9, 19.39], [-10.37, -3.77, 19.99], [-2.82, -1.91, 7.2], [-8.46, 0.0, 7.22], [-8.47, 1.9, 9.51], [-2.82, -3.82, 10.0], [-8.47, 0.0, 11.85], [-2.82, -1.9, 12.57], [-2.82, 0.0, 14.75], [-0.94, -1.9, 14.76], [-8.45, 0.02, 16.91], [-2.88, -1.87, 17.75], [-8.43, 1.93, 19.39], [-2.78, 0.03, 20.0], [-6.59, -5.72, 7.2], [-0.94, 0.0, 7.22], [-4.71, -5.72, 9.51], [-2.82, -0.01, 10.0], [-0.94, 0.0, 11.85], [-6.58, -5.72, 12.57], [-6.58, -3.81, 14.75], [-4.7, -5.72, 14.76], [-0.93, 0.02, 16.93], [-6.59, -5.71, 17.6], [-4.72, -5.64, 19.37], [-6.66, -3.85, 20.0], [-2.82, -5.72, 7.2], [-8.46, -3.81, 7.22], [-8.47, -1.91, 9.51], [-10.35, -3.82, 10.0], [-8.47, -3.81, 11.85], [-10.35, -1.9, 12.57], [-2.82, -3.81, 14.75], [-8.47, -1.9, 14.76], [-8.45, -3.79, 16.92], [-10.24, -1.87, 17.8], [-8.46, -1.85, 20.35], [-2.84, -3.71, 19.94], [-2.89, -3.03, 31.27], [-4.78, -2.08, 30.88], [-4.31, -3.51, 29.88], [-6.19, -2.56, 29.27], [-4.31, -3.51, 27.8], [-6.19, -2.55, 27.25], [-5.72, -3.98, 26.27], [-4.77, -2.07, 25.7], [-2.93, -3.04, 24.25], [-4.76, -2.07, 23.57], [-4.3, -3.53, 22.59], [-6.28, -2.35, 22.16], [-6.66, -1.12, 31.27], [-8.54, -0.17, 30.88], [-8.07, -1.6, 29.88], [-2.43, -4.46, 29.27], [-8.07, -1.6, 27.8], [-2.43, -4.46, 27.25], [-9.49, -2.09, 26.29], [-8.54, -0.18, 25.73], [-6.6, -1.12, 24.27], [-8.6, -0.18, 23.73], [-8.07, -1.6, 22.86], [-2.4, -4.62, 22.27], [-7.6, 1.73, 31.27], [-1.96, -1.13, 30.88], [-1.48, -2.55, 29.88], [-3.37, -1.6, 29.27], [-1.49, -2.56, 27.8], [-3.37, -1.6, 27.25], [-2.9, -3.04, 26.28], [-1.97, -1.12, 25.7], [-7.62, 1.77, 24.24], [-1.99, -1.12, 23.67], [-1.53, -2.62, 22.73], [-3.28, -1.68, 22.18], [-4.77, -6.84, 31.27], [-6.66, -5.89, 30.88], [-2.42, 0.3, 29.88], [-4.31, 1.25, 29.27], [-2.43, 0.3, 27.8], [-4.31, 1.26, 27.25], [-3.84, -0.17, 26.26], [-6.65, -5.88, 25.68], [-4.81, -6.84, 24.19], [-6.63, -5.87, 23.53], [-2.47, 0.28, 22.55], [-4.31, 1.39, 22.03], [-3.83, -0.17, 31.27], [-5.72, 0.78, 30.88], [-5.25, -0.65, 29.88], [-7.13, 0.3, 29.27], [-5.25, -0.65, 27.8], [-7.13, 0.3, 27.25], [-6.65, -1.12, 26.29], [-5.7, 0.8, 25.69], [-3.84, -0.15, 24.18], [-5.67, 0.83, 23.59], [-5.21, -0.59, 22.59], [-7.18, 0.32, 22.34], [-8.54, -4.93, 31.27], [-10.42, -3.98, 30.88], [-6.19, 2.21, 29.88], [-0.55, -0.65, 29.27], [-6.19, 2.21, 27.8], [-0.54, -0.65, 27.25], [-7.6, 1.73, 26.28], [-10.43, -4.0, 25.7], [-8.51, -4.95, 24.19], [-10.44, -4.03, 23.59], [-6.22, 2.23, 22.57], [-0.67, -0.76, 22.12], [-9.48, -2.08, 31.27], [-3.84, -4.94, 30.88], [-3.37, -6.36, 29.88], [-5.25, -5.41, 29.27], [-3.37, -6.37, 27.8], [-5.25, -5.41, 27.25], [-4.79, -6.84, 26.26], [-3.86, -4.95, 25.7], [-9.51, -2.13, 24.27], [-3.88, -4.99, 23.61], [-3.37, -6.46, 22.62], [-5.16, -5.47, 22.0], [-5.72, -3.98, 31.27], [-7.6, -3.03, 30.88], [-7.13, -4.46, 29.88], [-9.01, -3.51, 29.27], [-7.13, -4.46, 27.8], [-9.01, -3.51, 27.25], [-8.54, -4.94, 26.26], [-7.58, -3.04, 25.71], [-5.68, -3.99, 24.18], [-7.52, -3.05, 23.7], [-7.01, -4.39, 22.57], [-8.9, -3.49, 22.22]], "largest_force_eV_per_A": 0.077}, "run_times": ["structure search with the learned potential PET-MAD and D3 (156 atoms): 232 s on 16 vCPUs (AMD EPYC).", "r²SCAN+rVV10 relaxation of a slab in our DFT code, 7 runs (60 to 156 atoms): 31 to 533 s each on 16 vCPUs (AMD EPYC, Intel Xeon).", "r²SCAN+rVV10 single point of a slab in our DFT code, 7 runs (60 to 156 atoms): 28 to 453 s each on 16 vCPUs (AMD EPYC, Intel Xeon)."]}